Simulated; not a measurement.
{"property": "XPS core-level shifts at a defect", "host": "cubic BN", "formula": "BN", "space_group": "F-43m", "defect": "O on a site of N next to an interstitial H", "symbol": "O_N–H_i(0)", "charge": 0, "series": ["Core-level shifts of O in cubic BN", "Core-level shifts of the host's atoms around a guest on a site of N next to an interstitial H in cubic BN"], "method": "Every value is calculated by DFT, and not measured, in the plane-wave PAW program VASP 6.6.1. The cell has 216 sites, on a lattice from r²SCAN in our DFT code, with one mean-value k-point, a cutoff of 410 eV and the PAW files B_GW, H, N and O. The start is the lowest state of this charge in an earlier search of many sites, shapes and spins, in r²SCAN and HSE06. Its relaxation is in the meta-GGA r²SCAN, as a closed shell. That state's bonds, charges and core levels are used to choose at most three atoms, within 5.5 Å of the defect. On that structure, r²SCAN, the screened hybrid HSE06 and the GGA PBEsol give each one's binding energy as the difference of two total energies (ΔSCF), without and with a whole core hole. Its electron leaves the cell, the valence electrons relax, and the atoms and the other core electrons are held. The hole has no spin, and there is no spin–orbit coupling. Such an energy holds a constant of the PAW file, so only its shift is given, from a reference in the same supercell. Our own code aligns each cell with the perfect one by its far atoms' core levels, and takes out the potential of a charged defect's images, as Kumagai and Oba's point charges (Phys. Rev. B 89, 195205) in the crystal's calculated static permittivity. Bader charges are from critic2, with the smooth valence density summed in the whole density's basins, so they can differ from all-electron ones. The warm-ups start from neutral atoms' density, which in a charged cell draws a harmless warning from VASP's mixer (BRMIX).", "definitions": "A positive shift is to a higher binding energy. It's that between two peaks of one sample, with one Fermi level, in the limit of few defects. A defect that moves the Fermi level also moves all the peaks together, which isn't counted. A charged defect's own potential is counted, with no screening by free carriers or by a nearby defect of the other sign. The initial-state part is from the Kohn–Sham core level in the ground state, and the screening part is the rest, which is negative where the electrons screen the hole better than at the reference. The final state is the one that an SCF with a closed shell reached, and there are no satellites, widths or intensities. Few atoms lie beside a dilute defect, so a shift doesn't show that its peak could be seen. A small v is a vacancy.", "lab_check": "This method missed its lab check, whose mark was a mean miss of 25%. On 36 shifts of a host's atom with one or two known bonds changed, r²SCAN's mean miss was 0.63 eV, or 56% of the measured shifts' mean size (59% in HSE06 and 52% in PBEsol). Of the 34 that were measured at 0.3 eV or more, it gave 33 the right sign and 1 almost no shift, but it gave the smaller shift of Si–H in silicon the wrong sign. All are lines of O, C, Si, Ge or As, so no metal's line was checked, and none was measured at a lone defect in a bulk crystal. They are of the same bond at a surface, at an interface or in a film, where its strain, screening and charge differ. Our shift was too large in 13 of the 14 where our defect was charged (mostly O–H), and too small in 15 of the 22 where it was neutral. On 6 shifts between two forms of a guest, mostly in heavily doped or implanted samples, r²SCAN's mean miss was 2.55 eV (89%), with every sign right. Most of that miss is from two shifts in SiO₂ between forms of opposite charge, which it made about 2.5 times too large.", "known_error": "In our tests in r²SCAN, a cell about twice as large moved 35 shifts at 16 charged defects by a mean 0.02 eV (1.5% of their mean size) and at most 0.08, and 12 shifts at 6 neutral ones by a mean 0.04 eV (6%) and at most 0.15, at a deep defect in silicon. A cutoff of 600 eV with harder PAW files for the light elements moved 20 shifts by a mean 0.01 eV (0.7%). Like atoms' core levels in the perfect cells differ by up to 0.04 eV, and mostly by under 0.01, so a shift of under 0.1 eV means little. Searching 61 defects again, with three times the random moves, found a lower state at 7 of their 183 stable charges (4%).", "notes": ["H has no core level.", "In our test on one pair of gas molecules, the frozen core of this PAW file for B made the B 1s shift 7% larger than all-electron ΔSCF's in PySCF."], "lines": [{"line": "O 1s", "atom": "O1", "which": "the defect's own O", "neighbours_in_r²SCAN": "3 B at 1.55 Å", "Bader_charge_in_r²SCAN_e": -1.58, "against": "the line of O_N(+1) in the same crystal", "shift_eV": {"r²SCAN": -1.56, "HSE06": -1.6, "PBEsol": -1.58}, "agreement_between_methods": "The three methods agree on the sign. They span 0.04 eV, or 3% of their mean size.", "parts_in_r²SCAN_eV": {"initial_state": -1.91, "screening": 0.35}, "alignment_and_images_included_in_r²SCAN_eV": -0.51, "reference_sites_in_r²SCAN": [{"neighbours": "4 B at 1.65 Å", "Bader_charge_e": -1.56}]}, {"line": "B 1s", "atom": "B3", "which": "the B whose bonds the defect changes most, or one of several such, which is on or near a site of its own, 1.1 Å from the nearest part of the defect", "neighbours_in_r²SCAN": "1 H at 1.11 Å and 3 N at 1.54 Å", "Bader_charge_in_r²SCAN_e": 2.11, "against": "the line of B in the perfect crystal", "shift_eV": {"r²SCAN": -1.53, "HSE06": -1.59, "PBEsol": -1.49}, "agreement_between_methods": "The three methods agree on the sign. They span 0.10 eV, or 7% of their mean size.", "parts_in_r²SCAN_eV": {"initial_state": -1.18, "screening": -0.35}, "alignment_and_images_included_in_r²SCAN_eV": 0.01, "reference_sites_in_r²SCAN": [{"neighbours": "4 N at 1.56 Å", "Bader_charge_e": 2.19}]}, {"line": "N 1s", "atom": "N13", "which": "of the N at and around the defect, the one with the largest initial-state shift, which is on or near a site of its own, 1.9 Å from the nearest part of the defect", "neighbours_in_r²SCAN": "4 B at 1.53 to 1.59 Å", "Bader_charge_in_r²SCAN_e": -2.2, "against": "the line of N in the perfect crystal", "shift_eV": {"r²SCAN": -0.2, "HSE06": -0.22, "PBEsol": -0.19}, "agreement_between_methods": "The three methods agree on the sign. They span 0.03 eV, or 15% of their mean size.", "parts_in_r²SCAN_eV": {"initial_state": -0.18, "screening": -0.02}, "alignment_and_images_included_in_r²SCAN_eV": 0.01, "reference_sites_in_r²SCAN": [{"neighbours": "4 B at 1.56 Å", "Bader_charge_e": -2.19}]}], "structure_in_r²SCAN": {"shape": "One O lies on a 4-fold site of N, with 3 B at 1.55 Å. One H lies between the sites, with 1 B at 1.11 Å. Those two atoms are 3.35 Å apart.", "largest_force_eV_per_Å": 0.03, "triplet_above_the_closed_shell_at_this_structure_and_k_point_eV": 5.13, "nearest_and_most_shifted_atoms": {"columns": "atom, x, y and z (Å from the defect's middle), Bader charge (e), and initial-state shift (eV; B 1s, N 1s and O 1s) from its own site in the perfect crystal, or for one of the defect's own atoms from its reference", "rows": ["O1 -0.968 0.968 -0.968 -1.58 -1.91", "H2 0.968 -0.968 0.968 -0.64 –", "B3 0.325 -0.324 0.325 +2.11 -1.18", "B4 -1.805 1.806 0.026 +2.23 +0.73", "B5 -1.805 -0.026 -1.806 +2.23 +0.73", "B6 0.027 1.806 -1.806 +2.23 +0.73", "B7 0.022 -1.857 1.857 +2.19 +0.22", "B8 1.857 -1.857 0.021 +2.19 +0.21", "B9 1.857 -0.021 1.857 +2.19 +0.21", "N10 2.795 -0.937 0.937 -2.19 -0.16", "N11 0.937 -2.795 0.936 -2.19 -0.16", "N12 0.937 -0.936 2.795 -2.19 -0.16", "N13 0.958 -0.959 -0.929 -2.20 -0.18", "N14 0.958 0.929 0.959 -2.20 -0.18", "N15 -0.929 -0.958 0.958 -2.20 -0.18", "N16 -2.690 0.877 -2.690 -2.20 +0.11"]}, "references": {"O_N(+1)": "One O lies on a 4-fold site of N, with 4 B at 1.65 Å."}, "primitive_cell_Å": ["1.8049 -1.8049 0.0000", "-1.8049 0.0000 -1.8049", "1.8049 1.8049 0.0000"], "supercell_matrix": [[-3, 0, 3], [-3, 0, -3], [-3, -6, -3]], "nearest_image_Å": 10.8}, "run_times": ["r²SCAN relaxation in VASP, with core levels and a triplet's single point, 2 runs (216 to 217 atoms): 316 to 346 s each on 16 vCPUs (AMD EPYC).", "r²SCAN relaxation of the perfect cell in VASP, with core levels (216 atoms): 154 s on 16 vCPUs (AMD EPYC).", "r²SCAN single point in VASP, and its Bader charges in critic2, 3 runs (216 to 217 atoms): 168 to 169 s each on 16 vCPUs (AMD EPYC, Intel Xeon).", "r²SCAN single points without a core hole and with each, in VASP, from a semilocal warm-up, 4 runs (216 to 217 atoms): 161 to 566 s each on 16 vCPUs (AMD EPYC).", "HSE06 single point without a core hole, in VASP, from a semilocal warm-up, 3 runs (216 to 217 atoms): 362 to 555 s each on 16 vCPUs (AMD EPYC, Intel Xeon).", "HSE06 single point with a core hole, in VASP, from a semilocal warm-up, 6 runs (216 to 217 atoms): 319 to 525 s each on 16 vCPUs (AMD EPYC, Intel Xeon).", "PBEsol single points without a core hole and with each, in VASP, from a semilocal warm-up, 4 runs (216 to 217 atoms): 101 to 266 s each on 16 vCPUs (AMD EPYC, Intel Xeon).", "PBEsol single point without a core hole, in VASP, from a semilocal warm-up (216 atoms): 150 s on 16 vCPUs (AMD EPYC)."]}